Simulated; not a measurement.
{"step": "ScCp2* + AlH3Cl* → ScHCp2* + AlH2Cl*", "abbreviations": {"Cp": "cyclopentadienyl, C5H5"}, "face": "Al₃Sc(111)", "about": "Part of a network of reactions for the thermal atomic layer deposition of Al3Sc on itself. The slab was cut from the crystal at rev-vdW-DF2's lattice (a = 4.094 Å), and is 7.3 Å thick, with its lowest 50% of atoms held and Al and Sc outermost. In rev-vdW-DF2 it had the lowest surface energy of 9 endings of 5 low-index faces that aren't polar, each in its smallest cell, at chemical potentials midway between those of the film's equilibria with its two neighbouring solids. In rev-vdW-DF2's tests of this slab with Cl, CO and an adatom, a finer k-mesh than the energies' moved an energy of adsorption by up to 0.03 eV (2.3%), a wider cell (where the site was the same) by 0.04 eV (2.8%), and more held layers by 0.11 eV (7.6%), where the percentages are of those energies' mean size.", "method": "Plane-wave PAW DFT in our DFT code. rev-vdW-DF2 made the structures and vibrations, from starts that learned potentials proposed, and r²SCAN+rVV10, optB88-vdW and RPBE are single points on those structures. optB88-vdW is close kin to rev-vdW-DF2, so their agreement shows little, and RPBE has no dispersion, so it binds large fragments too weakly. A star marks what is adsorbed. Each fragment is alone in its cell on a clean face, where a film that grows is crowded and rough. Energies are electronic, with no zero-point energy unless they say so. The slab is Al84Sc28, with its lowest 56 atoms held, in a cell of 2.03 nm² by 27.5 Å, with a dipole correction. Its k-mesh is 2×2 shifted for structures and 2×2 shifted for energies, which are extrapolated from a Gaussian smearing of 0.2 eV. Each energy had a search for lower electronic states. rev-vdW-DF2's also tested for a magnet, and the other methods have spin only where it found one. Wavenumbers are with the slab held still, so by the reduced mass the stretch of a bond to one of its atoms is too low, by up to about half where that atom is much the lighter. Reactants and products are each at their lowest found, and apart, from runs that aren't among those timed here. Atoms count as bonded within 1.22 times the sum of their covalent radii plus 0.1 Å, and hollows of different stacking aren't told apart.", "search": "The learned potential PET-MAD began 18 scans and 40 guesses with the bonds half made, and refined the lowest, which it also tried at 24 other places. Another learned potential climbed from 32 copies of the lowest tops. DFT tried 2 of the lowest paths, and a lower one may exist. Moves between sites and conformers are taken to be faster than the step. One calculator jumped between all these structures, which is the likely cause of any warning on its trajectory's energy.", "known_errors": ["Against 15 barriers of small molecules on Ru, Rh, Ir and NiAl, derived from measurements (three are those of functionals that match molecular beams, one of them RPBE), the mean absolute error was 0.41 eV (46% of the mean size) in rev-vdW-DF2, 0.50 (55%) in r²SCAN+rVV10, 0.35 (39%) in optB88-vdW and 0.16 (18%) in RPBE. On average rev-vdW-DF2 put the 7 from the gas 0.56 eV (77%) too low, the 5 splittings on the surface 0.29 eV (31%) too low and the 3 recombinations 0.28 eV (22%) too high. In rev-vdW-DF2, 29 differences between them of over 0.2 eV (0.87 on average) were 58% off, and 86% had the right sign. So rev-vdW-DF2 missed our pass mark (0.2 eV and 25%, with differences under 50% off and 85% right in sign). RPBE met it. Trends between faces are barely tested. No measured case had a halogen, a precursor or a large ligand, or was on Mo or a silicide.", "In all 26 whole reactions that were checked against tabulated enthalpies (of metal halides, carbonyls and RuO₄), all four methods put the way from the gaseous precursor to the film too far uphill, by a mean 1.6 to 1.9 eV a molecule (47% to 57% of the mean size). Their spread doesn't show this error, and how it's shared among the steps is unknown.", "A random 162 steps were searched again on PET-MAD alone, about three times as hard and from another seed. In rev-vdW-DF2 its top was over 0.1 eV lower (about 14% of a typical barrier) in 24, and that much higher in 11. Only 10 of the lower ones were converged saddles that lead to the products, and those were at most 0.5 eV lower.", "As a test of the program alone, VASP made r²SCAN+rVV10 single points on the same structures for 1099 steps of smaller fragments without spin. Its barriers differed from our DFT code's by a mean 0.004 eV (0.6% of their mean size), and by at most 0.03."], "outcome": "On the lowest proposed path DFT couldn't converge this step's saddle, so the barrier is only an estimate, which may be too high or too low. The top is no stationary point: DFT relaxed it with its reacting coordinates held where PET-MAD's path was highest, and with springs on any other bond within the adsorbate that was about to part. Its distances from the slab were held too, as a first relaxation slid away from that point or was otherwise unsound. ", "reaction_energy_eV": {"rev-vdW-DF2": -0.42, "r²SCAN+rVV10": -0.51, "optB88-vdW": -0.38, "RPBE": -0.4, "range": "0.13 eV, 30% of their mean size (0.13 eV without RPBE)", "signs": "agree"}, "in_rev-vdW-DF2": {"apart": {"ScCp2*": "Sc to 3 Al and 1 Sc; C to 1 Sc (×5)", "AlH3Cl*": "Al to 1 Sc; H to 1 Sc; H to 1 Al and 1 Sc", "AlH2Cl*": "Al to 2 Al and 1 Sc; H to 1 Al; H to 1 Sc", "ScHCp2*": "Sc to 3 Al; C to 1 Sc (×5); H to 1 Al and 1 Sc"}, "at_the_top": {"bonds_to_the_slab_Å": {"Sc1–Al(s)": [3.13], "Sc1–Sc(s)": [3.48], "C16–Sc(s)": [2.6], "H17–Sc(s)": [2.15], "Al22–Al(s)": [2.64, 2.79], "Al22–Sc(s)": [2.78], "H24–Al(s)": [1.84], "H25–Sc(s)": [2.0], "H26–Al(s)": [1.91]}, "own_bonds_Å": {"Sc1–C2": 2.56, "Sc1–C4": 2.51, "C2–C4": 1.42, "Sc1–C6": 2.47, "C4–C6": 1.41, "Sc1–C8": 2.48, "C6–C8": 1.42, "Sc1–C10": 2.54, "C2–C10": 1.42, "C8–C10": 1.41, "Sc1–C12": 2.49, "Sc1–C14": 2.51, "C12–C14": 1.41, "Sc1–C16": 2.46, "C14–C16": 1.43, "Sc1–C18": 2.48, "C16–C18": 1.43, "Sc1–C20": 2.5, "C12–C20": 1.43, "C18–C20": 1.41, "Al22–Cl23": 2.13, "Al22–H24": 1.72, "Al22–H25": 1.68}, "bader_charge_e": -1.03, "bader_charges_e": {"Sc1": 1.6, "C2": -0.15, "C4": -0.15, "C6": -0.13, "C8": -0.15, "C10": -0.15, "C12": -0.13, "C14": -0.12, "C16": -0.32, "C18": -0.15, "C20": -0.12, "Al22": 1.69, "Cl23": -0.82}, "work_function_eV": {"clean": 4.43, "with_it": 4.12}, "d_band_centre_of_the_bonded_atoms_when_clean_eV": 1.96, "largest_move_of_a_slab_atom_Å": 0.2, "wavenumbers_cm-1": "380i 33 45 49 59 83 88 94 107 118 123 146 189 199 209 211 246 259 289 325 358 424 481 498 584 591 597 602 616 680 762 769 787 799 819 821 825 829 854 864 881 895 899 914 979 989 1011 1029 1033 1042 1044 1053 1064 1122 1128 1131 1217 1235 1328 1337 1355 1365 1367 1411 1419 1428 1429 1457 2752 3060 3106 3115 3131 3136 3141 3147 3155 3160"}}, "notes": ["Whatever has over nine atoms other than H is in a wider cell than the rest. Each energy is taken against its own cell's clean slab."], "doubts": ["Some of these results are doubtful; see the notes after them."], "notes_on_the_results": {"doubts": ["ScHCp2* has a ring that lies on the slab, and holds its Sc by only one carbon, so it's well on the way to splitting."]}, "run_times": ["a search for a fragment's poses with the learned potential PET-MAD (133 atoms): 1,210 s on 16 vCPUs (AMD EPYC).", "a search for a step's saddles with the learned potential PET-MAD (138 atoms): 3,004 s on 16 vCPUs (Intel Xeon).", "rev-vdW-DF2 search for a saddle and its ends in our DFT code, with the learned potential PET-MAD choosing the steps, 2 runs (138 atoms): 2,566 to 8,146 s each on 16 vCPUs (AMD EPYC, Intel Xeon).", "rev-vdW-DF2 relaxation of a slab in our DFT code (112 atoms): 53 s on 16 vCPUs (AMD EPYC).", "rev-vdW-DF2 single point on a slab in our DFT code, with a search for lower electronic states, 3 runs (112 to 138 atoms): 47 to 713 s each on 16 vCPUs (AMD EPYC, Intel Xeon).", "r²SCAN+rVV10 single point on a slab in our DFT code, with a search for lower electronic states, 2 runs (112 to 138 atoms): 153 to 233 s each on 16 vCPUs (AMD EPYC, Intel Xeon).", "optB88-vdW single point on a slab in our DFT code, with a search for lower electronic states, 2 runs (112 to 138 atoms): 37 to 117 s each on 16 vCPUs (AMD EPYC, Intel Xeon).", "RPBE single point on a slab in our DFT code, with a search for lower electronic states, 2 runs (112 to 138 atoms): 37 to 70 s each on 16 vCPUs (AMD EPYC, Intel Xeon).", "searches for saddles and their ends with a learned potential, and not DFT (138 atoms): 32 s on one shared H100.", "rev-vdW-DF2 relaxation of a held top in our DFT code, with the learned potential PET-MAD choosing the steps (138 atoms): 455 s on 16 vCPUs (Intel Xeon).", "rev-vdW-DF2 force constants of an adsorbate by finite differences in our DFT code, 5 runs (138 atoms): 709 to 1,008 s each on 16 vCPUs (AMD EPYC)."]}